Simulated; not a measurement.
{"title": "Selective deposition: the packing of a layer of BuPO₃H₂ [butylphosphonic acid] on bare Co(0001)", "series": [{"series": "Selective deposition: a layer of BuPO₃H₂ [butylphosphonic acid] on each surface", "what_changes": "the surface"}, {"series": "Selective deposition: a layer of each inhibitor on bare Co(0001)", "what_changes": "the inhibitor"}], "layer": "a layer of PC₄H₁₀O₃ from BuPO₃H₂, held by O–Co bonds", "equation": "BuPO₃H₂ → PC₄H₁₀O₃* + ½ H₂", "notation": "A star marks what is bound to the surface.", "method": {"slab": "The slab was cut from the bulk crystal, with 4 atomic layers. The lowest 2 are held at the bulk's places. Its pattern was then repeated in a wider cell. For this record DFT relaxed all but the 56 held atoms of the slab's 112 (Co₁₁₂), in a periodic cell of 13.03 by 13.03 Å at 120° (1.47 nm²) that is 27.5 Å high.", "dft": "Plane-wave PAW DFT, with a cutoff of 540 eV (around which the plane waves fade out), a 2×2 mesh of k-points shifted from Γ by 0.5 and 0.5 of a step, Gaussian smearing of 0.2 eV and a dipole correction. Each gas is one molecule in a box, at the same cutoff. Structures were converged on r²SCAN+rVV10's own forces, nearly always to 0.04 eV/Å, and to 0.1 unless a doubt says otherwise, by our optimiser, in which a learned potential only chooses the next point. Each energy is then a single point with a search for lower electronic states, magnetic ones included. That search keeps the slab's magnetic order.", "form": "Its form is the product of a first reaction on the clean face: scission of its O–H bond. Our rule on r²SCAN+rVV10's rates picked it as the likeliest to last, of the forms that were calculated. The hydrogen that it leaves on the face is taken to go as H₂, with no barrier calculated. The fragment may well go on to lose more, which this layer leaves out.", "search": "Molecules were added one at a time, from 885 starts in all, which the potential PET-MAD (PET-MAD-S 1.6, learned from r²SCAN without spin), with D3(BJ) added, relaxed and ranked. The molecules could change their sites, and evenly spaced starts were tried too. The best were also annealed from 450 K with a second learned potential. At each listed coverage DFT took a few steps from the best few of each search, and relaxed the lowest. A lower packing may exist.", "warnings": "The optimiser's points go through the program's interface for dynamics, which can warn of a trajectory's energy whenever the search jumps to an unrelated structure. A real change of electronic state at a given structure shows against its single point, and is then listed as a doubt."}, "known_errors": ["This method's transition states missed our check against measurements: r²SCAN+rVV10 put 18 of 19, mostly of small molecules on silicon and metals, lower against the gas than experiments do, and was off by 0.38 eV on average (76% of their mean size, or 3.7 decades in a rate at 250 °C), and rev-vdW-DF2 by 0.30 eV (59%). A second check judged r²SCAN+rVV10's mean errors by pass marks that we fixed beforehand. Its measurements are mostly of small molecules, and its desorptions mostly of weakly bound ones, near 200 K. The 55 free-energy barriers to desorption from metals were 22% off, mostly too high, which passes, but is no better than guessing one value for all (rev-vdW-DF2 was 30% off, mostly too low, and misses). Without Au and Ag r²SCAN+rVV10's error is 32%, which would miss. The 31 on bare oxides and graphite were 18% off, which passes (rev-vdW-DF2 was 29% off, and misses). The 20 prefactors of desorption were 1.5 decades off, mostly too high, which only just passes, but is no better than guessing one value for all. The 16 free-energy barriers to a first reaction on metals were 26% off, mostly too low, which misses (rev-vdW-DF2 was 26% off, mostly too low, and misses). The 14 free-energy barriers to a layer's decomposition on metals were 51% off, mostly too high, which misses, and is no better than guessing one value for all (rev-vdW-DF2 was 50% off, and misses). The worst was four times too high, in a perfect layer that left its fragments no free site, and 3 more layers gave no value. The 10 chances that a precursor reacts at a collision were 4.2 decades off, too high in 8, which misses, and is no better than guessing one value for all (rev-vdW-DF2 was 4.0 decades off, too high in 8, and misses). About half of those references are our estimates from the dose that saturates a face, whereas the calculation is for its best site. The 12 chances that H₂ or CH₄ reacts at a collision with a metal were 1.6 decades off, too high in 12, which passes (rev-vdW-DF2 was 1.0 decades off, too high in 10, and passes). The 43 full layers' densities were 27% off, which misses. On metals the outcome was right for 42 of 43 molecules that react on heating, and 18 of 27 that leave whole, which misses. Another 5 of its slowest cases hadn't ended. No rate was checked for a precursor of Mo, Ru or Hf, on a native oxide, or for any precursor on a layer.", "Of 30 random early layers that were searched again, twice as hard and from another seed, 28 (nine on conductors) were compared in r²SCAN+rVV10, as the other two had since been given another form. The full layer's count changed in 10 (36%), by one molecule in seven and by two in three, so its density is rough. At the same coverage the mean energy of adding moved by 0.05 eV on average (4% of its mean size), either way. The first molecule's moved by over 0.1 eV in five, and by 0.69 eV (32%) at most.", "Every molecule takes one form, that of the first on the clean face, and counts only if it lies about as close to the face as that. Later reactions, such as further bonds to the face or cross-links, are left out, as are the barriers to adding each molecule. The cell holds a whole number of molecules, so the density comes in steps of 0.68 per nm². A real layer has disorder and gaps that so small a cell can't show.", "Energies are electronic ones, extrapolated to no smearing, with no zero-point, thermal or entropy terms and no spin–orbit coupling. They hold for this slab and coverage, and the slab's size wasn't varied for this case.", "These are calculated steps on ideal slabs, and no forecast of whether or where a film grows, even where the methods agree. A rule that we built on such steps called 22 of 50 published cases of selective deposition rightly (44%), where always saying “no selectivity” gets 25."], "coverages": {"about": "An energy of adding is the equation's, for each molecule that was added since the row before, and is negative where that is favourable. Heights are those of each molecule's top atom above the clean face's four highest heavy atoms. The hidden share and the widest opening (a circle's diameter) are of the molecules' van der Waals spheres, seen from straight above. The spacing is the mean distance to the nearest molecule's foot. Charges are Bader's, for each molecule's largest fragment. All but the energies are r²SCAN+rVV10's.", "in_order": [{"molecules": 0, "per_nm2": 0.0, "dipole_e_Å": 0.04, "cell's_moment_muB": 200.0, "work_function_eV": 5.09}, {"molecules": 1, "per_nm2": 0.7, "energy_of_adding_eV": {"r²SCAN+rVV10": -2.06, "rev-vdW-DF2": -1.34, "optB88-vdW": -1.49, "RPBE": 0.14}, "bonds_to_the_face": {"P–Co": {"for_each_molecule": 1.0, "mean_Å": 2.69}, "O–Co": {"for_each_molecule": 4.0, "mean_Å": 2.15}}, "heights_Å": [5.2], "spacing_Å": 13.0, "hidden_share": 0.26, "widest_opening_Å": 8.1, "charge_e": -0.69, "dipole_e_Å": 0.73, "cell's_moment_muB": 200.7, "work_function_eV": 4.26}, {"molecules": 2, "per_nm2": 1.4, "bonds_to_the_face": {"O–Co": {"for_each_molecule": 3.0, "mean_Å": 2.08}}, "heights_Å": [5.2, 5.2], "spacing_Å": 4.7, "hidden_share": 0.52, "widest_opening_Å": 7.1, "charge_e": -0.7, "dipole_e_Å": 0.9, "cell's_moment_muB": 200.7, "work_function_eV": 4.05}, {"molecules": 3, "per_nm2": 2.0, "bonds_to_the_face": {"O–Co": {"for_each_molecule": 3.0, "mean_Å": 2.1}}, "heights_Å": [5.2, 5.2, 5.2], "spacing_Å": 4.7, "hidden_share": 0.76, "widest_opening_Å": 4.2, "charge_e": -0.72, "dipole_e_Å": 1.08, "cell's_moment_muB": 201.0, "work_function_eV": 3.82}, {"molecules": 4, "per_nm2": 2.7, "bonds_to_the_face": {"O–Co": {"for_each_molecule": 2.8, "mean_Å": 2.09}}, "heights_Å": [5.1, 5.1, 5.2, 8.1], "spacing_Å": 4.7, "hidden_share": 0.92, "widest_opening_Å": 1.4, "charge_e": -0.71, "dipole_e_Å": 1.13, "cell's_moment_muB": 201.2, "work_function_eV": 3.77}, {"molecules": 5, "per_nm2": 3.4, "bonds_to_the_face": {"O–Co": {"for_each_molecule": 2.6, "mean_Å": 2.08}}, "heights_Å": [5.0, 5.4, 5.9, 8.3, 8.3], "spacing_Å": 4.7, "hidden_share": 0.96, "widest_opening_Å": 0.9, "charge_e": -0.7, "dipole_e_Å": 1.4, "cell's_moment_muB": 201.3, "work_function_eV": 3.43}, {"molecules": 6, "per_nm2": 4.1, "bonds_to_the_face": {"O–Co": {"for_each_molecule": 2.8, "mean_Å": 2.11}}, "heights_Å": [7.2, 7.4, 7.4, 7.5, 7.6, 7.6], "spacing_Å": 4.1, "hidden_share": 1.0, "widest_opening_Å": 0.2, "charge_e": -0.7, "dipole_e_Å": 1.4, "cell's_moment_muB": 202.2, "work_function_eV": 3.44}, {"molecules": 7, "per_nm2": 4.8, "bonds_to_the_face": {"O–Co": {"for_each_molecule": 2.6, "mean_Å": 2.08}}, "heights_Å": [8.2, 8.4, 8.5, 8.6, 8.7, 8.7, 8.8], "spacing_Å": 4.0, "hidden_share": 0.97, "widest_opening_Å": 1.6, "charge_e": -0.69, "dipole_e_Å": 1.44, "cell's_moment_muB": 202.0, "work_function_eV": 3.38}, {"molecules": 8, "per_nm2": 5.4, "is": "the full layer", "bonds_to_the_face": {"O–Co": {"for_each_molecule": 2.5, "mean_Å": 2.06}}, "heights_Å": [8.6, 8.6, 8.6, 8.6, 8.6, 8.6, 8.8, 8.8], "spacing_Å": 4.0, "hidden_share": 1.0, "widest_opening_Å": 0.0, "charge_e": -0.68, "dipole_e_Å": 1.31, "cell's_moment_muB": 202.1, "work_function_eV": 3.54}, {"molecules": 9, "per_nm2": 6.1, "is": "one more than the full layer", "bonds_to_the_face": {"O–Co": {"for_each_molecule": 2.3, "mean_Å": 2.07}}, "formulas_after_protons_moved": {"PC₄H₁₀O₃": 3, "PC₄H₉O₃": 3, "PC₄H₁₁O₃": 3}, "heights_Å": [8.8, 8.8, 8.9, 8.9, 9.0, 9.1, 9.3, 9.4, 9.6], "spacing_Å": 3.5, "hidden_share": 1.0, "widest_opening_Å": 0.3, "charge_e": -0.68, "dipole_e_Å": 1.58, "cell's_moment_muB": 202.7, "work_function_eV": 3.2}]}, "full_layer": {"criterion": "By our own criterion the layer is full once further molecules would each gain over 1.4 eV less than the first, on average. That is, roughly and within bounds of our own, how much more weakly a molecule could bind and still be taken up and stay at 200 °C.", "molecules": 8, "per_nm2": 5.4, "count_by_each_method_among_the_listed_coverages": {"r²SCAN+rVV10": 8, "rev-vdW-DF2": 8, "optB88-vdW": 8, "RPBE": 7}}, "values": [{"quantity": "the energy of adding the first molecule", "eV": {"r²SCAN+rVV10": -2.06, "rev-vdW-DF2": -1.34, "optB88-vdW": -1.49, "RPBE": 0.14}}, {"quantity": "the mean energy of adding a molecule, up to the full layer", "eV": {"r²SCAN+rVV10": -2.03, "rev-vdW-DF2": -1.7, "optB88-vdW": -1.99, "RPBE": 0.33}}], "notes": ["On a 3×3 mesh of k-points, r²SCAN+rVV10 moves the first molecule's energy by +0.01 eV (0%).", "On a 3×3 mesh of k-points, r²SCAN+rVV10 moves the full layer's mean energy by +0.00 eV (0%)."], "structure": {"about": "The full layer as r²SCAN+rVV10 relaxed it, in Å, without the hydrogens on carbon. The vacuum lies along +z.", "cell_in_the_plane": [[13.03, 0.0], [-6.52, 11.29]], "molecules": ["C 3.92 9.44 19.93; C 4.48 10.21 18.75; C 4.83 9.32 17.56; C 5.36 10.16 16.40; P 5.87 9.28 14.92; O 4.68 8.76 14.12; O 6.74 10.21 14.06; O 6.74 8.11 15.46; H 7.52 7.88 14.85", "C 7.18 3.79 19.93; C 7.74 4.56 18.75; C 8.09 3.67 17.56; C 8.61 4.51 16.40; P 9.13 3.64 14.92; O 7.93 3.12 14.12; O 9.99 4.57 14.06; O 10.00 2.46 15.46; H 10.78 2.24 14.85", "C -4.94 8.15 19.82; C -4.37 8.94 18.65; C -3.90 8.06 17.50; C -3.33 8.90 16.35; P -2.97 7.99 14.85; O -4.26 7.79 14.02; O -1.86 8.60 14.01; O -2.51 6.62 15.44; H -2.54 5.83 14.81", "C -1.69 2.51 19.82; C -1.11 3.30 18.65; C -0.64 2.41 17.50; C -0.07 3.26 16.35; P 0.29 2.34 14.85; O -1.00 2.14 14.02; O 1.40 2.96 14.01; O 0.75 0.97 15.44; H 0.72 0.19 14.81", "C -0.83 6.83 19.81; C -0.34 7.53 18.56; C -0.11 6.58 17.39; C 0.31 7.33 16.12; P 0.76 6.30 14.73; O -0.34 5.45 14.13; O 1.35 7.19 13.58; O 1.90 5.47 15.38; H 2.58 5.01 14.78", "C 2.43 1.18 19.81; C 2.92 1.88 18.56; C 3.14 0.93 17.39; C 3.56 1.68 16.12; P 4.01 0.66 14.73; O 2.92 -0.20 14.13; O 4.61 1.55 13.58; O 5.16 -0.17 15.38; H 5.84 -0.64 14.78", "C 3.07 5.29 19.75; C 3.69 6.02 18.57; C 4.13 5.09 17.45; C 4.74 5.88 16.29; P 5.13 4.93 14.82; O 3.83 4.55 14.10; O 6.10 5.70 13.93; O 5.83 3.64 15.37; H 6.64 3.36 14.82", "C -0.19 10.93 19.75; C 0.43 11.66 18.57; C 0.87 10.73 17.45; C 1.48 11.53 16.29; P 1.87 10.58 14.82; O 0.58 10.19 14.10; O 2.84 11.34 13.93; O 2.57 9.28 15.37; H 3.38 9.01 14.82"], "atoms_of_the_face_that_they_are_bonded_to": "Co -4.22 8.30 12.04; Co 10.24 4.33 12.07; Co -1.86 9.14 12.08; Co -0.96 2.65 12.04; Co -0.47 5.11 12.12; Co 0.04 7.57 12.01; Co 6.98 9.97 12.07; Co 1.40 3.49 12.08; Co 1.89 5.96 11.95; Co 2.33 8.34 11.96; Co -3.73 10.76 12.12; Co 3.30 1.92 12.01; Co 3.73 4.37 12.08; Co 4.64 9.10 12.06; Co 5.15 0.31 11.95; Co 5.59 2.69 11.96; Co 6.11 5.14 12.01; Co 0.47 10.01 12.08; Co 7.90 3.46 12.06; Co 2.85 10.79 12.01"}, "run_times": ["search for a layer's packing with the learned potential PET-MAD and D3(BJ), 9 runs (130 to 274 atoms): 360 to 1,680 s each on 32 vCPUs (AMD EPYC, Intel Xeon).", "r²SCAN+rVV10 relaxation, with the learned potential PET-OMat choosing the steps, 2 runs (112 atoms): 401 to 603 s each on 32 vCPUs (AMD EPYC).", "r²SCAN+rVV10 single point, with a search for lower electronic states, 12 runs (112 to 274 atoms): 466 to 1,040 s each on 32 vCPUs (AMD EPYC, Intel Xeon).", "anneals by molecular dynamics, and relaxations with a learned potential, and not DFT, 9 runs (130 to 274 atoms): 101 to 210 s each on one shared H100.", "r²SCAN+rVV10 start of a relaxation, with the learned potential PET-MAD choosing the steps, 45 runs (130 to 274 atoms): 644 to 4,003 s each on 32 vCPUs (AMD EPYC, Intel Xeon).", "r²SCAN+rVV10 relaxation, with the learned potential PET-MAD choosing the steps, 3 runs (130 to 238 atoms): 666 to 2,436 s each on 32 vCPUs (AMD EPYC, Intel Xeon).", "r²SCAN+rVV10 relaxation of a molecule in the DFT code, with the learned potential PET-MAD choosing the steps, 2 runs (2 to 19 atoms): 11 to 40 s each on 8 vCPUs (AMD EPYC).", "r²SCAN+rVV10 single point of a molecule in the DFT code, with a search for lower electronic states, 2 runs (2 to 19 atoms): 20 to 58 s each on 8 vCPUs (AMD EPYC).", "search for a layer's weakest molecule with the learned potential PET-MAD and D3(BJ) (256 atoms): 211 s on 16 vCPUs (Intel Xeon).", "rev-vdW-DF2 single point, with a search for lower electronic states, 11 runs (112 to 274 atoms): 297 to 1,289 s each on 32 vCPUs (AMD EPYC, Intel Xeon).", "optB88-vdW single point, with a search for lower electronic states, 11 runs (112 to 274 atoms): 248 to 649 s each on 32 vCPUs (AMD EPYC, Intel Xeon).", "RPBE single point, with a search for lower electronic states, 11 runs (112 to 274 atoms): 244 to 621 s each on 32 vCPUs (AMD EPYC, Intel Xeon).", "rev-vdW-DF2 single point of a molecule in the DFT code, with a search for lower electronic states, 2 runs (2 to 19 atoms): 18 to 37 s each on 8 vCPUs (AMD EPYC).", "optB88-vdW single point of a molecule in the DFT code, with a search for lower electronic states, 2 runs (2 to 19 atoms): 16 to 42 s each on 8 vCPUs (AMD EPYC).", "RPBE single point of a molecule in the DFT code, with a search for lower electronic states, 2 runs (2 to 19 atoms): 9 to 25 s each on 8 vCPUs (AMD EPYC).", "r²SCAN+rVV10 single point, with a search for lower electronic states, 3 runs (112 to 256 atoms): 509 to 592 s each on 60 vCPUs (AMD EPYC, Intel Xeon)."]}